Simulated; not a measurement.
{"formula": "Ti2Rh6B", "space_group": "Fm-3m", "property": "optical response and colour of a metal", "method": {"name": "r²SCAN", "program": "dft", "known_error": "In our tests on 21 metals, its reflectance near 633 nm missed the measured one by 4 percentage points in the median, but by 19 to 28 in copper, TiN and AuAl₂, and in an earlier test by 38 in VN."}, "notes": ["The spectrum is that of independent particles, without local fields or spin–orbit coupling. The free electrons' damping isn't calculated, but taken as 0.1 eV. The transitions between bands are smeared by 0.1 eV, and their lifetimes, which would smooth peaks and dips, are left out.", "A reflectance is a flat surface's at normal incidence, and the colour is that of its mirror reflection in daylight. They and ε are means over polarisations. The film is free-standing and has that mean ε, and the sunlight is AM1.5G. The sphere is far smaller than the wavelength, and a value for a range is a mean over photon energy.", "The lowest plasmon is taken as the first energy at which ε₁ rises through zero with an ε₂ under 2, or under 5 if that zero is sharp. The strongest peak of energy loss can lie far higher. Over 8 eV ε₁ often grazes zero, so the plasmon can be many eV wide, and another zero could have counted. Its energy hasn't been tested against measurement."], "structure": {"cell": {"a": 7.835}, "sites": [["Ti", "8c", 0.25, 0.25, 0.25], ["Rh", "24e", 0.2582, 0, 0], ["B", "4a", 0, 0, 0]], "relaxed_in": "r²SCAN", "starting_structure": "a calculated one from the Materials Project"}, "values": {"unscreened_plasma_energy_of_free_electrons_eV": 4.6, "lowest_plasmon_eV": 10.27, "interband_onset_eV": null, "reflectance_percent": {"450 nm": 71, "550 nm": 63, "633 nm": 60, "650 nm": 59}, "permittivity_at_633_nm": {"ε1": 21, "ε2": 39}, "interband_ε2": {"0.5 eV": 34, "0.75 eV": 39, "1 eV": 35, "1.25 eV": 23, "1.5 eV": 24, "2 eV": 40, "3 eV": 29, "5 eV": 6.4}, "colour_CIELAB": {"L*": 83, "a*": 1, "b*": -6, "C*": 6}, "sunlight_absorbed_by_an_opaque_piece_percent": 39, "daylight_through_a_10_nm_film_percent": 8, "absorption_of_a_small_sphere_in_water_um2_per_um3": {"400 to 700 nm": 5.9, "700 to 1350 nm": 3.4}, "mean_interband_ε2_from_800_to_2500_nm": 31}, "ground_state": {"method": "r²SCAN", "program": "dft", "energy_above_hull_meV_per_atom": 0, "magnetic_order": "none"}, "notes_on_the_results": {"notes": ["The mean ε₁ first rises through zero at 0.76 eV, but with an ε₂ of 43 that is too damped to count as a plasmon. The lowest zero that is sharp, or has little loss, is the plasmon at 10.27 eV.", "Up to 8 eV, the mean ε₂ of the transitions between bands has local peaks of 39 at 0.7 eV and 53 at 2.6 eV. It is already over 1 at 0.3 eV, the lowest energy that is looked at, so no onset is given. A clear window, in which it stays under 1 just above the plasmon, is looked for only where the plasmon lies under 5 eV.", "Between 0.5 and 5 eV, a small sphere of it in water absorbs with its most prominent peak at 1.24 eV, where its cross-section for each volume is 4.4 μm² per μm³ and ε is 8.7 + 24i. By 5 eV that cross-section has risen further, to 70. The sphere's plasmon needs ε₁ near −3.5 and a small ε₂."]}, "run_times": {"this_property": ["r²SCAN single point with independent-particle optics (9 atoms, 8×8×8 k-mesh, 79 empty bands): 4.6 min on 4 vCPUs (AMD EPYC)."]}}